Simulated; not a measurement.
{"formula": "C14H16O4", "space_group": "P-1", "property": "electric field gradients and quadrupole couplings", "method": {"name": "r²SCAN+rVV10", "program": "dft", "known_error": "In our tests on 74 crystals, 83 quadrupole couplings of various elements lay typically 10% from the measured ones, and within 25% four times in five, though small ones can be far off."}, "notes": ["The gradients are for atoms at rest. Vzz is the tensor's principal value of largest size. A coupling is the size of eQVzz/h, for the isotope's tabulated quadrupole moment Q (Stone, IAEA, INDC(NDS)-0833, 2021). A site's number counts its element's sites in the structure's order.", "Our tests had no ²H. Where water or a CH₃, NH₃ or NH₄ group turns, a measured coupling is an average, and can be far smaller.", "The remaining notes are on the crystal's structure and ground state.", "In a crystal of molecules, the gap in r²SCAN+rVV10 was typically 35 to 45% narrower than by G₀W₀ in our tests."], "caution": "Some of these results are doubtful; see the notes after them.", "values": {"sites": {"C1": {"Vzz_1e21_V_per_m2": 0.64, "asymmetry": 0.27}, "C2": {"Vzz_1e21_V_per_m2": 0.97, "asymmetry": 0.41}, "C3": {"Vzz_1e21_V_per_m2": 4.68, "asymmetry": 0.36}, "C4": {"Vzz_1e21_V_per_m2": 4.75, "asymmetry": 0.04}, "C5": {"Vzz_1e21_V_per_m2": -0.102, "asymmetry": 1.0}, "C6": {"Vzz_1e21_V_per_m2": -3.52, "asymmetry": 0.12}, "C7": {"Vzz_1e21_V_per_m2": 4.49, "asymmetry": 0.03}, "C8": {"Vzz_1e21_V_per_m2": -3.3, "asymmetry": 0.45}, "C9": {"Vzz_1e21_V_per_m2": 0.93, "asymmetry": 0.75}, "C10": {"Vzz_1e21_V_per_m2": 0.6, "asymmetry": 0.33}, "C11": {"Vzz_1e21_V_per_m2": -3.86, "asymmetry": 0.19}, "C12": {"Vzz_1e21_V_per_m2": 2.0, "asymmetry": 0.81}, "C13": {"Vzz_1e21_V_per_m2": 2.7, "asymmetry": 0.5}, "C14": {"Vzz_1e21_V_per_m2": 0.67, "asymmetry": 0.51}, "H1": {"Vzz_1e21_V_per_m2": 2.8, "asymmetry": 0.03, "isotope": "2H", "quadrupole_coupling_size_MHz": 0.193, "highest_NQR_line_MHz": 0.147}, "H2": {"Vzz_1e21_V_per_m2": 2.78, "asymmetry": 0.03, "isotope": "2H", "quadrupole_coupling_size_MHz": 0.192, "highest_NQR_line_MHz": 0.145}, "H3": {"Vzz_1e21_V_per_m2": 2.79, "asymmetry": 0.03, "isotope": "2H", "quadrupole_coupling_size_MHz": 0.193, "highest_NQR_line_MHz": 0.146}, "H4": {"Vzz_1e21_V_per_m2": 2.8, "asymmetry": 0.03, "isotope": "2H", "quadrupole_coupling_size_MHz": 0.194, "highest_NQR_line_MHz": 0.147}, "H5": {"Vzz_1e21_V_per_m2": 2.65, "asymmetry": 0.09, "isotope": "2H", "quadrupole_coupling_size_MHz": 0.183, "highest_NQR_line_MHz": 0.141}, "H6": {"Vzz_1e21_V_per_m2": 2.86, "asymmetry": 0.04, "isotope": "2H", "quadrupole_coupling_size_MHz": 0.198, "highest_NQR_line_MHz": 0.15}, "H7": {"Vzz_1e21_V_per_m2": 2.83, "asymmetry": 0.09, "isotope": "2H", "quadrupole_coupling_size_MHz": 0.196, "highest_NQR_line_MHz": 0.151}, "H8": {"Vzz_1e21_V_per_m2": 2.07, "asymmetry": 0.22, "isotope": "2H", "quadrupole_coupling_size_MHz": 0.143, "highest_NQR_line_MHz": 0.115}, "H9": {"Vzz_1e21_V_per_m2": 2.81, "asymmetry": 0.12, "isotope": "2H", "quadrupole_coupling_size_MHz": 0.195, "highest_NQR_line_MHz": 0.152}, "H10": {"Vzz_1e21_V_per_m2": 2.89, "asymmetry": 0.08, "isotope": "2H", "quadrupole_coupling_size_MHz": 0.2, "highest_NQR_line_MHz": 0.154}, "H11": {"Vzz_1e21_V_per_m2": 2.92, "asymmetry": 0.04, "isotope": "2H", "quadrupole_coupling_size_MHz": 0.202, "highest_NQR_line_MHz": 0.154}, "H12": {"Vzz_1e21_V_per_m2": 2.79, "asymmetry": 0.04, "isotope": "2H", "quadrupole_coupling_size_MHz": 0.193, "highest_NQR_line_MHz": 0.146}, "H13": {"Vzz_1e21_V_per_m2": 2.83, "asymmetry": 0.03, "isotope": "2H", "quadrupole_coupling_size_MHz": 0.196, "highest_NQR_line_MHz": 0.148}, "H14": {"Vzz_1e21_V_per_m2": 2.66, "asymmetry": 0.09, "isotope": "2H", "quadrupole_coupling_size_MHz": 0.184, "highest_NQR_line_MHz": 0.142}, "H15": {"Vzz_1e21_V_per_m2": 2.76, "asymmetry": 0.03, "isotope": "2H", "quadrupole_coupling_size_MHz": 0.191, "highest_NQR_line_MHz": 0.144}, "H16": {"Vzz_1e21_V_per_m2": 2.82, "asymmetry": 0.02, "isotope": "2H", "quadrupole_coupling_size_MHz": 0.195, "highest_NQR_line_MHz": 0.147}, "O1": {"Vzz_1e21_V_per_m2": -14.7, "asymmetry": 0.2, "Vzz_axis": "at 88° to its shortest bond (to C)", "isotope": "17O", "quadrupole_coupling_size_MHz": 9.09, "highest_NQR_line_MHz": 2.7}, "O2": {"Vzz_1e21_V_per_m2": 17.2, "asymmetry": 0.53, "Vzz_axis": "at 31° to its shortest bond (to C)", "isotope": "17O", "quadrupole_coupling_size_MHz": 10.6, "highest_NQR_line_MHz": 3.05}, "O3": {"Vzz_1e21_V_per_m2": 13.0, "asymmetry": 0.34, "Vzz_axis": "at 58° to the line to its nearest atom, an H", "isotope": "17O", "quadrupole_coupling_size_MHz": 8.05, "highest_NQR_line_MHz": 2.36}, "O4": {"Vzz_1e21_V_per_m2": 16.6, "asymmetry": 0.7, "Vzz_axis": "at 30° to its shortest bond (to C)", "isotope": "17O", "quadrupole_coupling_size_MHz": 10.3, "highest_NQR_line_MHz": 2.85}}}, "structure": {"cell": {"a": 7.061, "b": 7.889, "c": 11.072, "alpha": 77.27, "beta": 76.02, "gamma": 83.93}, "sites": [["C", "2i", 0.0501, 0.3106, 0.4229], ["C", "2i", 0.2172, 0.8772, 0.8157], ["C", "2i", 0.2291, 0.8297, 0.9523], ["C", "2i", 0.2301, 0.3831, 0.8131], ["C", "2i", 0.2486, 0.9557, 0.0254], ["C", "2i", 0.2544, 0.1392, 0.9785], ["C", "2i", 0.2657, 0.2544, 0.3845], ["C", "2i", 0.2642, 0.8935, 0.1542], ["C", "2i", 0.2773, 0.2517, 0.0534], ["C", "2i", 0.2839, 0.0064, 0.2313], ["C", "2i", 0.2911, 0.1846, 0.1783], ["C", "2i", 0.3007, 0.0634, 0.4331], ["C", "2i", 0.3059, 0.9477, 0.3603], ["C", "2i", 0.3921, 0.3623, 0.4283], ["H", "2i", 0.038, 0.7634, 0.6135], ["H", "2i", 0.0017, 0.2856, 0.5263], ["H", "2i", 0.0287, 0.4495, 0.3851], ["H", "2i", 0.0896, 0.9642, 0.8035], ["H", "2i", 0.1093, 0.4474, 0.8718], ["H", "2i", 0.2084, 0.7572, 0.7846], ["H", "2i", 0.2084, 0.4027, 0.717], ["H", "2i", 0.2458, 0.6665, 0.135], ["H", "2i", 0.2822, 0.3906, 0.0188], ["H", "2i", 0.3173, 0.0243, 0.5304], ["H", "2i", 0.328, 0.8094, 0.3954], ["H", "2i", 0.3448, 0.946, 0.7575], ["H", "2i", 0.3554, 0.3405, 0.5319], ["H", "2i", 0.3685, 0.4344, 0.8119], ["H", "2i", 0.3672, 0.5002, 0.3892], ["H", "2i", 0.4533, 0.6755, 0.6025], ["O", "2i", 0.223, 0.6712, 0.0036], ["O", "2i", 0.2334, 0.1989, 0.8587], ["O", "2i", 0.26, 0.7243, 0.206], ["O", "2i", 0.3219, 0.2985, 0.2451]], "relaxed_in": "r²SCAN+rVV10", "starting_structure": "a measured one from the Crystallography Open Database"}, "ground_state": {"method": "r²SCAN+rVV10", "program": "dft", "energy_above_hull_meV_per_atom": 187, "magnetic_order": "none"}, "notes_on_the_results": {"notes": ["By Löwdin's projections, O1's p orbital along the axis of Vzz holds 1.81 electrons, and the two across it 1.48 each on average; O2's p orbital along the axis of Vzz holds 1.25 electrons, and the two across it 1.72 each on average; O4's p orbital along the axis of Vzz holds 1.26 electrons, and the two across it 1.72 each on average. These counts move charge from anions to cations, so they compare only between sites with like neighbours, and to about 0.03 electron. In our tests such counts followed large changes of a gradient, but not always those of about 10%.", "Where the asymmetry is near 1, Vzz's sign and axis say little.", "The remaining notes are on the crystal's structure and ground state.", "Its volume ends 8% smaller than in the measured structure from which it began. The calculation leaves out thermal and zero-point expansion."]}, "run_times": {"this_property": ["r²SCAN+rVV10 single point with electric field gradients (68 atoms, 72 k-points): 31 s on 16 vCPUs (Intel Xeon).", "r²SCAN+rVV10 single point (68 atoms, 72 k-points): 56 s on 16 vCPUs (Intel Xeon).", "Together these used 23 vCPU-minutes."]}}